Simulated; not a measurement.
{"formula": "Zr6FeAg2", "space_group": "P-62m", "property": "Bader charges", "method": {"name": "r²SCAN, with Bader's analysis of the density", "program": "our DFT code", "known_error": "In our tests on over 100 crystals, our DFT code's and VASP's mean charges of an element differed by 0.01 e in the median, and by about 0.3 e at most, in perchlorates, where our DFT code's match a calculation with all the electrons."}, "notes": ["Sites are numbered by element in the order of the structure's list, and are given only where an element's atoms differ by 0.05 e or more.", "A Bader charge is not an oxidation state: in a salt it's usually smaller, and in an alloy it also counts how the atoms share the space.", "Our own script averages the atoms' charges, and gives any maximum of the density on a bond between two like atoms of a non-metal or metalloid to those atoms.", "Electrons between the atoms, as in an electride, count as an atom's unless the density has a maximum there.", "The remaining notes are on the crystal's structure and ground state.", "r²SCAN puts the magnetic metals Cr, Fe and Co too low in energy beside many of their compounds, so one that has been made can seem unstable, most of all where that element is among its competing phases.", "r²SCAN can give a metal moments that are too large, or that the real one lacks, and can choose the wrong order."], "caution": "The crystal's structure or ground state is in some doubt; see the notes after the results.", "structure": {"cell": {"a": 8.084, "c": 3.244}, "sites": [["Zr", "3f", 0.39, 0, 0], ["Zr", "3g", 0.7579, 0, 0.5], ["Fe", "1a", 0, 0, 0], ["Ag", "2d", "1/3", "2/3", 0.5]], "relaxed_in": "r²SCAN", "starting_structure": "a calculated one from the Alexandria database"}, "values": {"mean_charges_e": {"Zr": 0.83, "Fe": -1.95, "Ag": -1.52}, "charges_of_unlike_sites_e": {"Zr1": 0.86, "Zr2": 0.8}, "mean_basin_volumes_Å3": {"Zr": 18.7, "Fe": 20.0, "Ag": 25.8}}, "ground_state": {"method": "r²SCAN", "program": "our DFT code", "energy_above_hull_meV_per_atom": 101, "magnetic_order": "antiferromagnetic", "kind_of_order_is_decided_in_this_method": false}, "notes_on_the_results": {"notes": ["The remaining notes are on the crystal's structure and ground state.", "The magnetic order is undecided, since the lowest states are too close to rank with confidence.", "In its magnetic order, a distortion shifts atoms by up to 0.01 Å, which is averaged out in the structure that is given."]}, "run_times": {"this_property": ["Our DFT code, r²SCAN single point with Bader charges, 2 runs (18 atoms, 234 k-points, spin-polarised): 2.7 to 2.8 min each on 16 vCPUs (AMD EPYC)."]}}